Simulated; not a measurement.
{"formula": "Ca2GaGeP", "space_group": "P2_1/m", "property": "refractive index and optical absorption", "method": {"name": "r²SCAN+rVV10 by independent particles, moved to HSE06's gap, without excitons, local fields, phonons or spin–orbit coupling", "program": "dft", "known_error": "In our tests on 54 crystals with direct gaps over 1.2 eV, it missed the refractive index measured below the gap by 3% on average, while Abbe numbers were about a quarter too high, and absorption near the edge was often only half the measured."}, "caution": "The crystal's structure or ground state is in some doubt; see the notes after the results.", "values": {"refractive_index_at_long_wavelengths": 3.63, "electronic_permittivity": 13.2, "refractive_index_at_589_nm": 3.83, "refractive_index_at_589_nm_by_polarisation": {"along b": 3.49, "perpendicular to the ab plane": 3.65, "along a": 4.42}, "birefringence_at_long_wavelengths": 0.888, "birefringence_at_589_nm": 0.932, "abbe_number": null, "onset_of_direct_absorption_at_1_per_μm_eV": 1.24, "onset_above_band_gap_eV": 0.9, "onset_of_direct_absorption_at_10_per_μm_eV": 1.34, "direct_absorption_at_589_nm_per_μm": 34, "efficiency_of_an_ideal_solar_cell_0.5_μm_thick_by_direct_absorption_percent": 3.3}, "structure": {"cell": {"a": 7.187, "b": 4.098, "c": 8.721, "beta": 106.81}, "sites": [["Ca", "2e", 0.1724, 0.25, 0.3989], ["Ca", "2e", 0.229, 0.25, 0.969], ["Ga", "2e", 0.4988, 0.25, 0.7282], ["Ge", "2e", 0.6996, 0.25, 0.3042], ["P", "2e", 0.8285, 0.25, 0.8225]], "relaxed_in": "r²SCAN+rVV10", "starting_structure": "a calculated one from the Alexandria database"}, "ground_state": {"method": "r²SCAN+rVV10", "program": "dft", "energy_above_hull_meV_per_atom": 70, "magnetic_order": "none"}, "notes_on_the_results": {"notes": ["Every transition is moved up by 0.31 eV, which makes the least direct gap 1.03 eV, as in HSE06. The band gap in HSE06 is 0.33 eV, and without phonons nothing is absorbed between the two.", "The transition across r²SCAN+rVV10's least direct gap, at Γ, is forbidden or nearly so: its Kane energy 2|p|²/m is under 0.01 eV. The first transition at that point whose mean Kane energy is 1 eV or more lies 0.87 eV higher.", "Some polarisation reaches 1 per μm at 1.23 eV, and at 1.33 eV all of them do, a spread of 0.10 eV. The first polarisation lies along b and the last at 27° from a, 90° apart.", "Up to 8 eV, the mean ε₂, smoothed, has peaks of 13 at 2.4 eV and 14 at 3.0 eV.", "Light of 589 nm lies above the direct gap, so the index there is the real part of a complex one, which we haven't tested and which can change fast with the wavelength. The mean index doesn't rise from 656 nm to 486, where it is 4.00 and 3.26, so it has no Abbe number.", "Sunlight (AM1.5G) offers 68.2 mA/cm² above the band gap of 0.33 eV, of which a film 500 nm thick on a mirror, with no reflection at its front, absorbs 38.8 by direct transitions. With only the radiative loss of a perfect absorber with that gap, a film's efficiency would be 3.3%. With so indirect a gap a real film also absorbs with a phonon's help, as silicon does, and could be far more efficient.", "The onsets share the error of HSE06's gap. In our tests on 27 semiconductors to which it gave under 1 eV, HSE06 missed the measured gap by 0.2 eV on average.", "The remaining notes are on the crystal's structure and ground state.", "In r²SCAN+rVV10, a gap as narrow as this crystal's is often half the real one, or less."]}, "run_times": {"this_property": ["HSE06 single point with band energies (10 atoms, 72 k-points, bands at 5 k-points): 38 s on 16 vCPUs (AMD EPYC).", "r²SCAN+rVV10 single point with independent-particle optics, 2 runs (10 atoms, 140 k-points): 33 s (1 k-point for the optics, 36 empty bands) and 14 min (66 empty bands) on 4 vCPUs (AMD EPYC).", "Together these used 70 vCPU-minutes."]}}